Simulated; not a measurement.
{"formula": "C16H11Cl4CsO6", "space_group": "P-1", "property": "electric field gradients and quadrupole couplings", "method": {"name": "r²SCAN+rVV10", "program": "dft", "known_error": "In our tests on 74 crystals, 83 quadrupole couplings of various elements lay typically 10% from the measured ones, and within 25% four times in five, though small ones can be far off."}, "notes": ["The gradients are for atoms at rest. Vzz is the tensor's principal value of largest size. A coupling is the size of eQVzz/h, for the isotope's tabulated quadrupole moment Q (Stone, IAEA, INDC(NDS)-0833, 2021). A site's number counts its element's sites in the structure's order.", "Our tests had no ²H. Where water or a CH₃, NH₃ or NH₄ group turns, a measured coupling is an average, and can be far smaller.", "The remaining notes are on the crystal's structure and ground state.", "The gap in r²SCAN+rVV10 is typically 20 to 30% too narrow, by our tests."], "caution": "Some of these results are doubtful; see the notes after them.", "values": {"sites": {"Cs": {"Vzz_1e21_V_per_m2": 9.64, "asymmetry": 0.29, "isotope": "133Cs", "quadrupole_coupling_size_MHz": 0.8, "highest_NQR_line_MHz": 0.17}, "H1": {"Vzz_1e21_V_per_m2": 0.26, "asymmetry": 0.93, "isotope": "2H", "quadrupole_coupling_size_MHz": 0.018, "highest_NQR_line_MHz": 0.018}, "H2": {"Vzz_1e21_V_per_m2": 2.89, "asymmetry": 0.09, "isotope": "2H", "quadrupole_coupling_size_MHz": 0.2, "highest_NQR_line_MHz": 0.155}, "H3": {"Vzz_1e21_V_per_m2": 2.91, "asymmetry": 0.07, "isotope": "2H", "quadrupole_coupling_size_MHz": 0.201, "highest_NQR_line_MHz": 0.154}, "H4": {"Vzz_1e21_V_per_m2": 2.59, "asymmetry": 0.07, "isotope": "2H", "quadrupole_coupling_size_MHz": 0.179, "highest_NQR_line_MHz": 0.138}, "H5": {"Vzz_1e21_V_per_m2": 2.91, "asymmetry": 0.07, "isotope": "2H", "quadrupole_coupling_size_MHz": 0.201, "highest_NQR_line_MHz": 0.154}, "H6": {"Vzz_1e21_V_per_m2": 2.61, "asymmetry": 0.08, "isotope": "2H", "quadrupole_coupling_size_MHz": 0.181, "highest_NQR_line_MHz": 0.139}, "C1": {"Vzz_1e21_V_per_m2": 1.91, "asymmetry": 0.33}, "C2": {"Vzz_1e21_V_per_m2": -2.85, "asymmetry": 0.35}, "C3": {"Vzz_1e21_V_per_m2": 2.51, "asymmetry": 0.18}, "C4": {"Vzz_1e21_V_per_m2": 3.31, "asymmetry": 0.76}, "C5": {"Vzz_1e21_V_per_m2": 3.77, "asymmetry": 0.45}, "C6": {"Vzz_1e21_V_per_m2": 4.35, "asymmetry": 0.09}, "C7": {"Vzz_1e21_V_per_m2": -3.16, "asymmetry": 0.98}, "C8": {"Vzz_1e21_V_per_m2": 2.1, "asymmetry": 0.18}, "O1": {"Vzz_1e21_V_per_m2": 17.4, "asymmetry": 0.72, "isotope": "17O", "quadrupole_coupling_size_MHz": 10.8, "highest_NQR_line_MHz": 2.99}, "O2": {"Vzz_1e21_V_per_m2": 10.7, "asymmetry": 0.45, "isotope": "17O", "quadrupole_coupling_size_MHz": 6.64, "highest_NQR_line_MHz": 1.92}, "O3": {"Vzz_1e21_V_per_m2": -14.3, "asymmetry": 0.18, "isotope": "17O", "quadrupole_coupling_size_MHz": 8.86, "highest_NQR_line_MHz": 2.64}, "Cl1": {"Vzz_1e21_V_per_m2": 35.5, "asymmetry": 0.12, "Vzz_axis": "towards a neighbouring C", "isotope": "35Cl", "quadrupole_coupling_size_MHz": 70.1, "highest_NQR_line_MHz": 35.1}, "Cl2": {"Vzz_1e21_V_per_m2": 35.9, "asymmetry": 0.1, "Vzz_axis": "towards a neighbouring C", "isotope": "35Cl", "quadrupole_coupling_size_MHz": 70.9, "highest_NQR_line_MHz": 35.5}}}, "structure": {"cell": {"a": 4.842, "b": 7.16, "c": 14.808, "alpha": 99.39, "beta": 94.04, "gamma": 106.13}, "sites": [["Cs", "1a", 0, 0, 0], ["H", "1c", 0, 0.5, 0], ["H", "2i", 0.1421, 0.5597, 0.7381], ["H", "2i", 0.2235, 0.4516, 0.3877], ["H", "2i", 0.3248, 0.5451, 0.8827], ["H", "2i", 0.341, 0.9442, 0.6223], ["H", "2i", 0.5002, 0.5419, 0.2099], ["C", "2i", 0.0305, 0.5763, 0.2867], ["C", "2i", 0.0449, 0.7432, 0.2478], ["C", "2i", 0.2371, 0.5813, 0.3578], ["C", "2i", 0.275, 0.9151, 0.2823], ["C", "2i", 0.3941, 0.6231, 0.0831], ["C", "2i", 0.3907, 0.4186, 0.8495], ["C", "2i", 0.4625, 0.7529, 0.3899], ["C", "2i", 0.4844, 0.9211, 0.3522], ["O", "2i", 0.1469, 0.2485, 0.8211], ["O", "2i", 0.1718, 0.4692, 0.0548], ["O", "2i", 0.4323, 0.7841, 0.0596], ["Cl", "2i", 0.2935, 0.1279, 0.2387], ["Cl", "2i", 0.2793, 0.2395, 0.5212]], "relaxed_in": "r²SCAN+rVV10", "starting_structure": "a measured one from the Crystallography Open Database"}, "ground_state": {"method": "r²SCAN+rVV10", "program": "dft", "energy_above_hull_meV_per_atom": 271, "magnetic_order": "none"}, "notes_on_the_results": {"notes": ["By Löwdin's projections, Cl1's p orbital along the axis of Vzz holds 1.27 electrons, and the two across it 1.92 each on average; Cl2's p orbital along the axis of Vzz holds 1.27 electrons, and the two across it 1.94 each on average. These counts move charge from anions to cations, so they compare only between sites with like neighbours, and to about 0.03 electron. In our tests such counts followed large changes of a gradient, but not always those of about 10%.", "Where the asymmetry is near 1, Vzz's sign and axis say little."]}, "run_times": {"this_property": ["r²SCAN+rVV10 single point with electric field gradients (38 atoms, 96 k-points): 28 s on 16 vCPUs (AMD EPYC).", "r²SCAN+rVV10 single point (38 atoms, 96 k-points): 35 s on 16 vCPUs (AMD EPYC).", "Together these used 17 vCPU-minutes."]}}